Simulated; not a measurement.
{"formula": "SnVSe4", "space_group": "C2/m", "property": "band gap", "method": {"name": "HSE06, without phonons or spin–orbit coupling", "program": "dft", "known_error": "In our tests HSE06 left no gap in two magnets that are measured to have one of about 1 eV or more."}, "notes": ["The calculation keeps the crystal's symmetry, so it could miss a gap that needs orbitals or charges to order, or atoms to pair.", "The remaining notes are on the crystal's structure and ground state.", "Without a U, r²SCAN+rVV10 can turn an insulating sulfide or selenide with moments into a metal, as r²SCAN did GaV₄S₈ in our tests, though most such metals had no gap in HSE06 either.", "r²SCAN+rVV10 can give a metal moments that are too large, or that the real one lacks, and can choose the wrong order."], "values": {"band_gap_eV": 0.0}, "structure": {"cell": {"a": 13.372, "b": 3.604, "c": 6.596, "beta": 118.59}, "sites": [["Sn", "2a", 0, 0, 0], ["V", "2d", 0, 0.5, 0.5], ["Se", "4i", 0.1256, 0, 0.7763], ["Se", "4i", 0.3692, 0, 0.6818]], "relaxed_in": "r²SCAN+rVV10", "starting_structure": "a calculated one from the Alexandria database"}, "ground_state": {"method": "r²SCAN+rVV10", "program": "dft", "energy_above_hull_meV_per_atom": 77, "band_gap_eV": 0.0, "band_gap_with_spin_orbit_eV": 0.0, "magnetic_order": "antiferromagnetic"}, "run_times": {"this_property": ["HSE06 single point with band energies (12 atoms, 64 k-points, bands at 10 k-points, spin-polarised): 2.4 min on 16 vCPUs (AMD EPYC).", "HSE06 single point with band energies (12 atoms, 64 k-points, bands at 10 k-points, spin-polarised): 78 s on 32 vCPUs (AMD EPYC).", "PBEsol+U single point, 2 runs (12 atoms, 15 k-points, spin-polarised): 8 to 10 s each on 4 vCPUs (AMD EPYC).", "PBEsol+U search for the lowest filling of the orbitals (12 atoms, 15 k-points, spin-polarised, light settings): 38 s on 4 vCPUs (AMD EPYC).", "Together these used 83 vCPU-minutes."]}}